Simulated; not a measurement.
{"fragment": "AlHBr2", "formula": "AlHBr2", "face": "Al₃Sc(111)", "about": "Part of a network of reactions for the thermal atomic layer deposition of Al3Sc on itself. The slab was cut from the crystal at rev-vdW-DF2's lattice (a = 4.094 Å), and is 7.3 Å thick, with its lowest 50% of atoms held and Al and Sc outermost. In rev-vdW-DF2 it had the lowest surface energy of 9 endings of 5 low-index faces that aren't polar, each in its smallest cell, at chemical potentials midway between those of the film's equilibria with its two neighbouring solids. In rev-vdW-DF2's tests of this slab with Cl, CO and an adatom, a finer k-mesh than the energies' moved an energy of adsorption by up to 0.03 eV (2.3%), a wider cell (where the site was the same) by 0.04 eV (2.8%), and more held layers by 0.11 eV (7.6%), where the percentages are of those energies' mean size.", "method": "Plane-wave PAW DFT. rev-vdW-DF2 made the structures and vibrations, from starts that learned potentials proposed, and r²SCAN+rVV10, optB88-vdW and RPBE are single points on those structures. optB88-vdW is close kin to rev-vdW-DF2, so their agreement shows little, and RPBE has no dispersion, so it binds large fragments too weakly. A star marks what is adsorbed. Each fragment is alone in its cell on a clean face, where a film that grows is crowded and rough. Energies are electronic, with no zero-point energy unless they say so. The slab is Al48Sc16, with its lowest 32 atoms held, in a cell of 1.16 nm² by 25 Å, with a dipole correction. Its k-mesh is 2×2 shifted for structures and 3×3 shifted for energies, which are extrapolated from a Gaussian smearing of 0.2 eV. Each energy had a search for lower electronic states. rev-vdW-DF2's also tested for a magnet, and the other methods have spin only where it found one. Free molecules and solids were relaxed in rev-vdW-DF2 too, in cells and meshes of their own, and each method has one cutoff for them and the slab. Atoms count as bonded within 1.22 times the sum of their covalent radii plus 0.1 Å, and hollows of different stacking aren't told apart. Wavenumbers are with the slab held still, so by the reduced mass the stretch of a bond to one of its atoms is too low, by up to about half where that atom is much the lighter.", "search": "The learned potential PET-MAD relaxed 112 starts, which were made by docking it at random sites. It then tried 64 changes to the lowest. Another learned potential relaxed 144 more starts. DFT relaxed 5 of the proposed structures.", "known_errors": ["Against 9 binding energies of H, O and small molecules on Ru, Rh and Ir, derived from measurements, the mean absolute error was 0.33 eV (29% of the mean size) in rev-vdW-DF2, 0.49 (43%) in r²SCAN+rVV10, 0.33 (29%) in optB88-vdW and 0.29 (25%) in RPBE. In rev-vdW-DF2, all of them were too strong. RPBE's error is mostly that of NH₃ and two alkanes, which it binds too weakly or not at all. In rev-vdW-DF2, 7 differences between them of over 0.2 eV (0.61 on average) were 25% off, and 100% had the right sign. So rev-vdW-DF2 missed our pass mark (0.2 eV and 25%, with differences under 50% off and 85% right in sign). Trends between faces are barely tested. No measured case had a halogen, a precursor or a large ligand, or was on Mo or a compound.", "In all 26 whole reactions that were checked against tabulated enthalpies (of metal halides, carbonyls and RuO₄), all four methods put the way from the gaseous precursor to the film too far uphill, by a mean 1.6 to 1.9 eV a molecule (47% to 57% of the mean size). Their spread doesn't show this error, and how it's shared among the steps is unknown.", "A random 75 early fragments were searched again, about three times as hard and from another seed. In rev-vdW-DF2 that found a state over 0.1 eV lower (3% of a mean formation energy) in 6 of them, by at most 0.8 eV. The larger ones among them had had about 50 to 65 starts on PET-MAD, where later ones have 112."], "first_starts_that_became_something_else_on_PET-MAD": {"AlHBr* + Br*": 8, "AlBr2* + H*": 5, "Al* + 2 Br* + H*": 2, "AlBr* + Br* + H*": 2}, "adsorption_energy_eV": {"reaction": "AlHBr2(g) → AlHBr2*", "rev-vdW-DF2": -1.92, "r²SCAN+rVV10": -1.99, "optB88-vdW": -1.93, "RPBE": -1.03, "range": "0.96 eV, 56% of their mean size (0.07 eV without RPBE)", "signs": "agree"}, "formation_energy_eV": {"reaction": "Al(solid) + 2 HBr(g) → AlHBr2* + 0.5 H2(g)", "rev-vdW-DF2": -3.56, "r²SCAN+rVV10": -3.66, "optB88-vdW": -3.81, "RPBE": -2.66, "range": "1.15 eV, 34% of their mean size (0.25 eV without RPBE)", "signs": "agree"}, "desorption": {"about": "Whole, by detailed balance with an ideal gas, assuming that every collision sticks with no barrier, on 15 sites a nm². It may react sooner. The adsorbate's atoms vibrate harmonically on a rigid slab, with imaginary modes and those under 50 cm⁻¹ raised to that, which understates the entropy of what is loosely bound.", "°C": [200, 300, 400], "rev-vdW-DF2_zero_point_change_on_adsorbing_eV": 0.0, "free_energy_of_adsorption_at_10_Pa_eV": {"rev-vdW-DF2": [-0.66, -0.41, -0.17], "r²SCAN+rVV10": [-0.73, -0.48, -0.24], "optB88-vdW": [-0.67, -0.42, -0.18], "RPBE": [0.22, 0.47, 0.72]}, "log10_rate_constant_per_s": {"rev-vdW-DF2": [-3.3, 0.1, 2.5], "r²SCAN+rVV10": [-4.0, -0.5, 1.9], "optB88-vdW": [-3.4, 0.0, 2.4], "RPBE": [6.2, 7.9, 9.1], "range": [10.2, 8.4, 7.2], "range_without_RPBE": [0.7, 0.6, 0.6]}}, "in_rev-vdW-DF2": {"bonded": "Al to 2 Al and 1 Sc; Br to 1 Al and 1 Sc; Br to 1 Sc", "bonds_to_the_slab_Å": {"Al1–Al(s)": [2.65, 3.02], "Al1–Sc(s)": [3.13], "Br2–Sc(s)": [2.87], "Br2–Al(s)": [3.01], "Br3–Sc(s)": [2.78]}, "own_bonds_Å": {"Al1–Br2": 2.59, "Al1–Br3": 2.43, "Al1–H4": 1.59}, "bader_charge_e": -0.91, "bader_charges_e": {"Al1": 1.29, "Br2": -0.75, "Br3": -0.77, "H4": -0.67}, "work_function_eV": {"clean": 4.43, "with_it": 4.75}, "d_band_centre_of_the_bonded_atoms_when_clean_eV": 1.95, "largest_move_of_a_slab_atom_Å": 0.24, "wavenumbers_cm-1": "33 39 55 55 78 100 175 224 279 473 544 1864", "poses_and_their_eV_above_it_on_the_structures_mesh": [["Al to 2 Al and 1 Sc; Br to 1 Al and 1 Sc; Br to 1 Sc", 0.0], ["Al to 2 Al and 1 Sc; Br to 1 Al; H to 1 Sc", 0.04], ["Al to 2 Al and 1 Sc; Br to 1 Al; H to 1 Sc", 0.05], ["Al to 2 Al and 1 Sc; Br to 1 Sc; H to 1 Al", 0.12]], "structure_Å": "Al1 0.00 0.00 2.23; Br2 1.93 -1.73 2.36; Br3 0.72 2.27 2.74; H4 -0.80 -0.47 3.51; Sc(s) 0.24 2.18 0.00; Al(s) -1.26 -0.34 -0.07; Al(s) 1.74 -0.21 -0.23; Sc(s) 3.07 -2.78 -0.06"}, "doubts": ["Some of these results are doubtful; see the notes after them."], "notes_on_the_results": {"doubts": ["In DFT 1 of its 5 starts didn't stay whole, and the lowest of those became AlHBr* + Br*, so this minimum may be a high and short-lived one, whose energy is no guide to how strongly the face binds it."]}, "run_times": ["a search for a fragment's poses with the learned potential PET-MAD (68 atoms): 492 s on 16 vCPUs (AMD EPYC).", "relaxations with a learned potential, and not DFT (68 atoms): 18 s on one shared H100.", "rev-vdW-DF2 relaxation of a slab, 6 runs (64 to 68 atoms): 17 to 94 s each on 16 vCPUs (AMD EPYC).", "rev-vdW-DF2 single point on a slab, with a search for lower electronic states, 4 runs (64 to 68 atoms): 14 to 219 s each on 16 vCPUs (AMD EPYC).", "r²SCAN+rVV10 single point on a slab, with a search for lower electronic states, 2 runs (64 to 68 atoms): 59 to 72 s each on 16 vCPUs (AMD EPYC).", "optB88-vdW single point on a slab, with a search for lower electronic states, 2 runs (64 to 68 atoms): 23 to 27 s each on 16 vCPUs (AMD EPYC).", "RPBE single point on a slab, with a search for lower electronic states, 2 runs (64 to 68 atoms): 12 to 20 s each on 16 vCPUs (AMD EPYC).", "rev-vdW-DF2 force constants of an adsorbate by finite differences in the DFT code (68 atoms): 149 s on 16 vCPUs (AMD EPYC)."]}